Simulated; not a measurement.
{"formula": "AlO(OH)", "space_group": "Pnma", "property": "phonon spectrum", "method": {"name": "harmonic phonons by finite displacements in r²SCAN", "program": "The DFT code for the forces and phonopy 4.13 for the interpolation, with our own scripts for the force constants and sums", "known_error": "In our tests of r²SCAN on insulators without moments, the highest optical frequency at Γ, without any longitudinal shift, was typically 1.3% from the measured one (91 crystals) and the entropy at 298 K 1.2% (62), with nine in ten within about 6 and 4%, but one soft polar mode was 30% too low."}, "notes": ["The force constants are from frozen waves at 18 distinct wavevectors, on a superlattice that is at least 11 Å across.", "The LO–TO splitting is from Born charges and ε∞ found by perturbation theory with r²SCAN.", "The optical frequencies at Γ are without the shift of the longitudinal modes.", "The sums over the modes are given whether or not the crystal survives to each temperature, and leave out anharmonicity and thermal expansion.", "An instability between the calculated wavevectors could be missed, as could a weak one to a uniform strain.", "The Debye temperature is that of a Debye spectrum with the same mean frequency, and can lie far from the usual one, which rests on the sound waves.", "The dispersion's lines are in the reciprocal axes of the conventional cell, and run from Γ up to the wave that doubles the primitive cell. A point with * is interpolated, which is least sure for the lowest branches, and can make a real mode imaginary. At ζ = 0 the longitudinal modes have their shift for that direction.", "Wavevectors q are in the reciprocal axes of the conventional cell.", "The remaining notes are on the crystal's structure and ground state.", "The gap in r²SCAN is typically 20 to 30% too narrow, by our tests."], "values": {"has_imaginary_modes": false, "highest_frequency_cm-1": 3281, "optical_frequencies_at_gamma_cm-1": [159, 188, 213, 270, 290, 297, 338, 346, 353, 355, 369, 370, 386, 398, 446, 455, 456, 495, 502, 530, 554, 557, 571, 579, 587, 592, 620, 648, 654, 668, 671, 742, 799, 996, 998, 1073, 1080, 1083, 1191, 1222, 1228, 3102, 3122, 3124, 3132], "highest_longitudinal_frequency_at_gamma_cm-1": 3281, "frequencies_at_zone_boundary_cm-1": {"q = (1/2, 0, 0)": [101, 101, 107, 107, 176, 176, 269, 269, 304, 304, 351, 351, 379, 379, 382, 382, 430, 430, 462, 462, 523, 523, 555, 555, 575, 575, 605, 605, 613, 613, 659, 659, 671, 671, 789, 789, 996, 996, 1081, 1081, 1192, 1192, 1225, 1225, 3109, 3109, 3151, 3151], "q = (1/2, 0, 1/2)": [171, 171, 175, 175, 248, 248, 298, 298, 323, 323, 336, 336, 343, 343, 377, 377, 392, 392, 474, 474, 503, 503, 529, 529, 562, 562, 568, 568, 604, 604, 676, 676, 766, 766, 782, 782, 1027, 1027, 1054, 1054, 1117, 1117, 1207, 1207, 3104, 3104, 3224, 3224], "q = (0, 0, 1/2)": [173, 173, 198, 198, 247, 247, 251, 251, 313, 313, 342, 342, 359, 359, 378, 378, 424, 424, 465, 465, 502, 502, 516, 516, 562, 562, 568, 568, 597, 597, 695, 695, 752, 752, 785, 785, 1027, 1027, 1054, 1054, 1116, 1116, 1207, 1207, 3103, 3103, 3228, 3228], "q = (0, 1/2, 1/2)": [285, 285, 285, 285, 310, 310, 351, 351, 378, 378, 390, 390, 399, 399, 433, 433, 441, 441, 457, 457, 540, 540, 541, 541, 563, 563, 580, 580, 642, 642, 649, 649, 700, 700, 706, 706, 1060, 1060, 1080, 1080, 1189, 1189, 1205, 1205, 3106, 3106, 3106, 3106], "q = (1/2, 1/2, 1/2)": [288, 288, 288, 288, 328, 328, 328, 328, 385, 385, 385, 385, 414, 414, 414, 414, 450, 450, 450, 450, 540, 540, 540, 540, 574, 574, 574, 574, 645, 645, 645, 645, 704, 704, 704, 704, 1069, 1069, 1069, 1069, 1198, 1198, 1198, 1198, 3106, 3106, 3106, 3106], "q = (0, 1/2, 0)": [295, 295, 317, 317, 320, 320, 339, 339, 349, 349, 371, 371, 405, 405, 418, 418, 450, 450, 457, 457, 542, 542, 542, 542, 580, 580, 614, 614, 656, 656, 673, 673, 688, 688, 700, 700, 1061, 1061, 1073, 1073, 1187, 1187, 1191, 1191, 3087, 3087, 3088, 3088], "q = (1/2, 1/2, 0)": [312, 312, 312, 312, 327, 327, 327, 327, 356, 356, 356, 356, 412, 412, 412, 412, 450, 450, 450, 450, 552, 552, 552, 552, 587, 587, 587, 587, 665, 665, 665, 665, 696, 696, 696, 696, 1067, 1067, 1067, 1067, 1189, 1189, 1189, 1189, 3087, 3087, 3087, 3087]}, "dispersion_cm-1": {"(ζ, 0, 0)": {"ζ = 0": [0, 0, 0, 159, 188, 213, 270, 290, 297, 338, 346, 353, 355, 369, 370, 386, 398, 455, 456, 494, 502, 530, 554, 557, 571, 579, 587, 592, 620, 637, 654, 663, 668, 671, 778, 799, 996, 998, 1080, 1083, 1191, 1194, 1222, 1228, 3102, 3122, 3132, 3162], "ζ = 1/4*": [52, 55, 88, 143, 155, 240, 249, 279, 289, 335, 348, 353, 354, 373, 384, 393, 405, 449, 451, 481, 512, 529, 554, 556, 573, 578, 594, 596, 615, 630, 655, 662, 669, 671, 781, 796, 996, 997, 1080, 1082, 1191, 1193, 1223, 1227, 3104, 3116, 3140, 3159], "ζ = 1/2": [101, 101, 107, 107, 176, 176, 269, 269, 304, 304, 351, 351, 379, 379, 382, 382, 430, 430, 462, 462, 523, 523, 555, 555, 575, 575, 605, 605, 613, 613, 659, 659, 671, 671, 789, 789, 996, 996, 1081, 1081, 1192, 1192, 1225, 1225, 3109, 3109, 3151, 3151]}, "(0, ζ, 0)": {"ζ = 0": [0, 0, 0, 159, 188, 213, 270, 290, 297, 338, 353, 355, 369, 370, 378, 386, 398, 446, 455, 456, 495, 502, 530, 557, 571, 579, 587, 592, 620, 648, 654, 668, 671, 742, 758, 799, 996, 1073, 1080, 1083, 1094, 1191, 1222, 1228, 3102, 3122, 3124, 3132], "ζ = 1/4": [164, 180, 225, 248, 277, 283, 295, 359, 364, 365, 380, 396, 412, 425, 427, 428, 438, 440, 448, 452, 482, 491, 494, 545, 547, 578, 590, 600, 611, 656, 664, 671, 684, 722, 742, 754, 1041, 1052, 1068, 1095, 1143, 1189, 1201, 1205, 3091, 3100, 3105, 3105], "ζ = 1/2": [295, 295, 317, 317, 320, 320, 339, 339, 349, 349, 371, 371, 405, 405, 418, 418, 450, 450, 457, 457, 542, 542, 542, 542, 580, 580, 614, 614, 656, 656, 673, 673, 688, 688, 700, 700, 1061, 1061, 1073, 1073, 1187, 1187, 1191, 1191, 3087, 3087, 3088, 3088]}, "(0, 0, ζ)": {"ζ = 0": [0, 0, 0, 159, 188, 213, 270, 290, 297, 338, 346, 355, 366, 370, 386, 398, 401, 446, 455, 456, 495, 502, 536, 554, 557, 571, 579, 587, 620, 641, 648, 654, 671, 742, 799, 829, 996, 998, 1073, 1080, 1083, 1191, 1222, 1228, 3102, 3122, 3124, 3281], "ζ = 1/4": [99, 109, 157, 207, 209, 216, 238, 284, 288, 344, 348, 351, 367, 373, 377, 383, 407, 442, 460, 474, 490, 503, 524, 532, 556, 560, 569, 575, 610, 620, 645, 714, 716, 742, 785, 816, 1008, 1009, 1070, 1072, 1084, 1165, 1211, 1219, 3101, 3106, 3176, 3266], "ζ = 1/2": [173, 173, 198, 198, 247, 247, 251, 251, 313, 313, 342, 342, 359, 359, 378, 378, 424, 424, 465, 465, 502, 502, 516, 516, 562, 562, 568, 568, 597, 597, 695, 695, 752, 752, 785, 785, 1027, 1027, 1054, 1054, 1116, 1116, 1207, 1207, 3103, 3103, 3228, 3228]}}, "density_of_states": {"bin_width_cm-1": 200, "percent_of_modes": [3, 25, 29, 17, 0, 13, 3, 0, 0, 0, 0, 0, 0, 0, 0, 8, 1]}, "mean_frequency_cm-1": 797, "mean_frequency_by_element_cm-1": {"Al": 430, "O": 529, "H": 1699}, "debye_temperature_of_the_mean_frequency_K": 1529, "widest_gap_cm-1": 1858, "branch_groups": [{"branches": 36, "range_cm-1": [0, 829], "kinetic_energy_percent": {"O": 65, "Al": 33}}, {"branches": 8, "range_cm-1": [996, 1228], "kinetic_energy_percent": {"H": 92}}, {"branches": 4, "range_cm-1": [3086, 3281], "kinetic_energy_percent": {"H": 94}}], "zero_point_energy_meV_per_atom": 148.2, "vibrational_free_energy_meV_per_atom": {"50 K": 148, "100 K": 148, "200 K": 145, "298 K": 139, "600 K": 93, "1000 K": -13}, "vibrational_entropy_J_per_K_mol_atoms": {"50 K": 0.1, "100 K": 0.8, "200 K": 4.4, "298 K": 8.7, "600 K": 20.1, "1000 K": 30.6}, "isochoric_heat_capacity_J_per_K_mol_atoms": {"50 K": 0.3, "100 K": 2.3, "200 K": 8.5, "298 K": 13.0, "600 K": 19.1, "1000 K": 21.8}, "isochoric_specific_heat_at_298_K_J_per_g_K": 0.865, "mean_on_site_force_constant_N_per_m": {"Al": 344, "O": 362, "H": 228}, "rms_displacement_along_one_axis_at_298_K_Å": {"Al": 0.056, "O": 0.062, "H": 0.123}, "rms_displacement_along_one_axis_at_0_K_Å": {"Al": 0.042, "O": 0.049, "H": 0.117}, "rms_displacement_by_axis_at_298_K_Å": {"Al": {"a": 0.057, "b": 0.053, "c": 0.06}, "O": {"a": 0.063, "b": 0.062, "c": 0.062}, "H": {"a": 0.134, "b": 0.135, "c": 0.096}}}, "measured": ["The measured heat capacity is 13.27 J/(K·mol of atoms), at 298.15 K, from published experimental data (assessed by Haas et al., Journal of Physical and Chemical Reference Data, 1981).", "The measured standard entropy is 8.82 J/(K·mol of atoms), at 298 K (assessed by Robie and Hemingway, U.S. Geological Survey Bulletin 2131, 1995).", "A measured heat capacity is at constant pressure, and so tends to lie above one at constant volume. It also includes any share of the spins and of the conduction electrons.", "A measured entropy includes any share of the spins and of the conduction electrons, and what expansion adds, which a value at a fixed volume leaves out.", "Measured: heat capacity 53.3 J/(mol K), or 13.3 J/(K·mol of atoms) (diaspore, 298 K).", "Measured: heat capacity 53.12 J/(mol K) (diaspore, 298 K).", "Measured on AlOOH (boehmite, orthorhombic, Cmc21): highest zone-centre phonon 3290 cm⁻¹ (powder, 300 K, FTIR).", "Measured: standard entropy 35.3 J/(mol K) (at 298 K).", "Measured: standard entropy 70.54 J/(mol K) for Al2O3(H2O) (diaspore, 298 K).", "Measured: standard entropy 8.8021 J/(K·mol of atoms) (diaspore, 298 K)."], "structure": {"cell": {"a": 9.417, "b": 2.843, "c": 4.398}, "sites": [["Al", "4c", 0.1443, 0.25, 0.0466], ["O", "4c", 0.3014, 0.25, 0.7901], ["O", "4c", 0.4462, 0.25, 0.3035], ["H", "4c", 0.4114, 0.25, 0.0899]], "relaxed_in": "r²SCAN", "starting_structure": "a measured one from the Crystallography Open Database"}, "ground_state": {"method": "r²SCAN", "program": "dft", "energy_above_hull_meV_per_atom": 0, "magnetic_order": "none"}, "notes_on_the_results": {"notes": ["The zone's boundary is listed only where a wave doubles the cell. The softest mode there has 51% of its kinetic energy on O and 47% on Al, and moves the atoms mostly along c."]}, "run_times": {"this_property": ["r²SCAN single point, 17 runs (16 atoms, 128 k-points): 10 to 16 s each on 4 vCPUs (AMD EPYC), summing to 4.0 min.", "r²SCAN single point, 126 runs: from 8 s (32 atoms, 64 k-points) to 25 s (64 atoms, 32 k-points) on 16 vCPUs (AMD EPYC), summing to 33 min.", "r²SCAN DFPT permittivity and Born charges with their ground state (16 atoms, 80 k-points, further k-points of its own for the field's response): 10 s on 16 vCPUs (AMD EPYC).", "phonopy, phonon spectrum and thermal properties from given force constants (16 atoms): 4 s on 4 vCPUs (AMD EPYC).", "phonopy, phonon density of states from given force constants (16 atoms): 3 s on 4 vCPUs (AMD EPYC).", "phonopy, phonon dispersion from given force constants (16 atoms): 2 s on 4 vCPUs (AMD EPYC).", "Together these used 9.1 vCPU-hours."]}}